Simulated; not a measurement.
{"formula": "C6H6S5", "space_group": "P2_1/c", "property": "relaxed structure and formation energy", "method": {"name": "r²SCAN+rVV10", "program": "dft", "known_error": "On molecular and organic crystals with hydrogen in our tests, none with a Hubbard U, it put 14 formation energies 0.1 eV per atom below their measured enthalpies, and made volumes 5% too small, on average. Its competing phases and elements may have used any of our builds. Put on one zero, their energies agreed within 0.13 meV per atom in nine of ten, but about one magnetic run in fifty ended in another state."}, "notes": ["The hull is built from a list of measured and predicted phases of these elements, in the same method. Most of those were relaxed by a learned potential and then loosely by DFT, which in a few left the potential's cell as it was.", "The formation energy leaves out zero-point energy, which matters with so much hydrogen.", "The cohesive energy is relative to free atoms, and not to free molecules.", "An organic compound can lie far above the hull and still keep, since its bonds change only over high barriers.", "The groups are judged by their atoms' distances, and leave out bonds to metals.", "A label such as C1 counts that element's sites, in the structure's order.", "The formation energy is relative to graphite, H₂ molecules and orthorhombic S₈.", "Our list of phases has no other structure of this formula, so none was compared.", "In a crystal of molecules, the gap in r²SCAN+rVV10 was typically 35 to 45% narrower than by G₀W₀ in our tests."], "values": {"formation_energy_eV_per_atom": 0.06, "energy_above_hull_meV_per_atom": 173, "cohesive_energy_eV_per_atom": 4.39, "band_gap_eV": 2.23, "gap_is_direct": false, "least_direct_gap_eV": 2.28, "density_g_per_cm3": 1.8, "volume_Å3_per_atom": 12.93, "magnetic_order": "none", "covalent_groups_of_non_metals_per_formula_unit": {"C6H6S5": 1}, "dimensions_of_bonding": 0, "is_polar": false, "nearest_neighbours_Å": {"C–H": 1.09, "C–C": 1.36, "C–S": 1.65}, "neighbours": {"C1": "3 S (1 at 1.65 and 2 at 1.73 Å)", "C2 and C5": "2 H at 1.09 Å (108° apart), 1 C at 1.52 Å and 1 S at 1.83 Å (C–C–S 116 to 117°)", "C3 and C4": "1 C at 1.36 Å and 2 S at 1.74 to 1.75 Å", "C6": "2 H at 1.09 and 1.10 Å (107° apart) and 2 C at 1.52 Å (C–C–C 116°)", "H1, H2, H3, H4, H5 and H6": "1 C at 1.09 to 1.10 Å", "S1, S2, S3 and S5": "2 C at 1.73 to 1.83 Å (98 to 102° apart)", "S4": "1 C at 1.65 Å"}, "lowest_mixture_of_other_formulas": [{"formula": "CH4", "space_group": "I-43m", "share_of_atoms": 0.441, "formation_energy_eV_per_atom": -0.258, "structure_is_from": "the Materials Project"}, {"formula": "S", "share_of_atoms": 0.294}, {"formula": "C", "share_of_atoms": 0.265}], "energy_above_that_mixture_meV_per_atom": 173}, "measured": ["Measured at an unlisted temperature: a = 4.657 Å, b = 10.976 Å, c = 18.103 Å and β = 90.15° (Xue et al., Acta Crystallographica C, 2003; COD 2013572). The relaxed volume is 5.0% smaller. In the measured cell, the relaxed fractional coordinates put every atom but H within 0.07 Å of its measured place, and every H within 0.22 Å. A measured place of H is often rough, above all where it was found with X-rays, which hardly see H and put it too near the atom that it is bonded to.", "Measured: volume 13.61 Å³/atom (293 K, diffraction)."], "structure": {"cell": {"a": 4.553, "b": 10.782, "c": 17.921, "beta": 91.16}, "sites": [["C", "4e", 0.1354, 0.1999, 0.4802], ["C", "4e", 0.1355, 0.7161, 0.2472], ["C", "4e", 0.1601, 0.7128, 0.8964], ["C", "4e", 0.2195, 0.6789, 0.4327], ["C", "4e", 0.2301, 0.5102, 0.3162], ["C", "4e", 0.2755, 0.5883, 0.247], ["H", "4e", -0.0012, 0.5049, 0.3311], ["H", "4e", 0.0988, 0.2122, 0.2412], ["H", "4e", 0.159, 0.7586, 0.1922], ["H", "4e", 0.1769, 0.5378, 0.1996], ["H", "4e", 0.3076, 0.0847, 0.8073], ["H", "4e", 0.51, 0.5958, 0.2361], ["S", "4e", 0.0474, 0.6598, 0.5176], ["S", "4e", 0.0751, 0.1115, 0.559], ["S", "4e", 0.2982, 0.6688, 0.8102], ["S", "4e", 0.3437, 0.1547, 0.4107], ["S", "4e", 0.4373, 0.5587, 0.3995]], "relaxed_in": "r²SCAN+rVV10", "before_relaxation": {"source": "a measured one from the Crystallography Open Database", "space_group": "P2_1/c", "cell": {"a": 4.657, "b": 10.976, "c": 18.103, "beta": 90.15}, "sites": [["C", "4e", 0.133, 0.2011, 0.4813], ["C", "4e", 0.1329, 0.7153, 0.2498], ["C", "4e", 0.1583, 0.7142, 0.8966], ["C", "4e", 0.218, 0.6815, 0.432], ["C", "4e", 0.2352, 0.5134, 0.3186], ["C", "4e", 0.2715, 0.5902, 0.2493], ["H", "4e", 0.0329, 0.5118, 0.3312], ["H", "4e", 0.0666, 0.2057, 0.2362], ["H", "4e", 0.1353, 0.7467, 0.1997], ["H", "4e", 0.1937, 0.5448, 0.2079], ["H", "4e", 0.2922, 0.0695, 0.8073], ["H", "4e", 0.4754, 0.6005, 0.2405], ["S", "4e", 0.0482, 0.662, 0.5169], ["S", "4e", 0.0764, 0.1147, 0.5595], ["S", "4e", 0.2939, 0.6712, 0.8099], ["S", "4e", 0.3413, 0.158, 0.4123], ["S", "4e", 0.4354, 0.5634, 0.3992]]}}, "notes_on_the_results": {"notes": ["DFT reaches this structure both by itself and after a learned potential has taken the relaxation's first steps. No distortion of lower symmetry was looked for, except any that an order of spins or orbitals brings, so the crystal may be unstable against one.", "The strongest bonds, judged by their lengths, form separate C₆H₆S₅ groups, and the shortest contact between those is H–H at 2.21 Å. Between atoms other than H it is S–S at 3.27 Å.", "No moments survive from a start with parallel spins.", "The band gap is indirect, from the zone-boundary point k = (0.5, 0.5, 0) to the zone-boundary point k = (0.5, 0, 0). At their nearest, the two edges' k-points lie 0.29 Å⁻¹ apart. The least direct gap lies at the zone-boundary point k = (0.5, 0, 0). Here k is in the reciprocal axes of the conventional cell."]}, "run_times": {"relaxation_and_ground_state": ["The learned potential PET-MAD, first guess at the structure, which DFT may not use (68 atoms): 22 s on 4 vCPUs (Intel Xeon).", "r²SCAN+rVV10 single point, 2 runs (68 atoms, spin-polarised): 12 s (10 k-points) and 14 s (12 k-points) on 16 vCPUs (AMD EPYC).", "r²SCAN+rVV10 relaxation, 4 runs (68 atoms): from 19 s (8 k-points, 7 steps) to 37 s (10 k-points, 13 steps) on 16 vCPUs, summing to 1.8 min.", "r²SCAN+rVV10 single point with band energies, 3 runs (68 atoms, 12 k-points): from 11 s (bands at 10 k-points) to 18 s (bands at 29 k-points) on 16 vCPUs (AMD EPYC), summing to 40 s.", "Together these used 47 vCPU-minutes."]}}